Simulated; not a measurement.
{"formula": "FeSi2", "space_group": "Cmce", "property": "point defect", "of": {"defect": "Si vacancy", "site": ["Si", "16g", 0.1282, 0.2265, 0.4506]}, "method": {"name": "r²SCAN supercell at one k-point, searched from several starting structures in PBEsol, corrected for its size, and set against HSE06's band edges, with the energies of the states that are stable or nearly so from a larger supercell of 144 atoms", "program": "VASP 6.6.1, with our DFT code for the band edges and the permittivity, and pydefect 0.10.1 for the correction", "known_error": "This sort of defect wasn't checked systematically, but donors' levels deeper than 0.1 eV were 0.4 eV from measured ones on average, and anion vacancies' 0.6 eV; formation energies were 0.5 eV off for Schottky and Frenkel pairs, nearly all in halides, and a like calculation of neutral oxygen vacancies was 0.8 eV off; those tests had no larger supercell."}, "notes": ["This method has missed carriers that trap themselves on low-spin Co in its oxides, so it may miss one on Fe here, and a level near a band edge may in truth be deeper.", "The remaining notes are on the crystal's structure and ground state.", "In an intermetallic compound, boride, carbide or silicide of a transition metal, the gap in r²SCAN can be too wide as well as too narrow."], "caution": "Some of these results are doubtful; see the notes after them.", "structure": {"cell": {"a": 9.815, "b": 7.704, "c": 7.755}, "sites": [["Fe", "8d", 0.2168, 0, 0], ["Fe", "8f", 0, 0.1932, 0.1878], ["Si", "16g", 0.1267, 0.0444, 0.727], ["Si", "16g", 0.1282, 0.2265, 0.4506]], "relaxed_in": "r²SCAN", "starting_structure": "a measured one from the Crystallography Open Database"}, "values": {"host_band_gap_eV": 1.6, "stable_charges": [0, -1, -2, -3, -4], "further_charges_may_be_stable": true, "transition_levels": [{"charges": "0/-1", "above_valence_band_eV": null, "below_conduction_band_eV": null}, {"charges": "-1/-2", "above_valence_band_eV": 0.69, "below_conduction_band_eV": 0.91}, {"charges": "-2/-3", "above_valence_band_eV": 0.91, "below_conduction_band_eV": 0.68}, {"charges": "-3/-4", "above_valence_band_eV": 0.92, "below_conduction_band_eV": 0.67}], "formation_energy_with_fermi_level_at_valence_band_top_eV": {"0": 2.81, "-1": 3.07, "-2": 3.76, "-3": 4.67, "-4": 5.6}, "formation_energy_with_fermi_level_in_mid_gap_eV": 2.17, "growth_for_these_energies": {"favours_the_defect": "most", "chemical_potentials_from_elements_at_0_K_eV": {"Si": -0.3}, "in_equilibrium_with": ["solid FeSi from the Materials Project"]}, "opposite_growth": {"chemical_potentials_from_elements_at_0_K_eV": {"Si": 0.0}, "in_equilibrium_with": ["elemental Si"], "adds_to_formation_energy_eV": 0.3}, "unpaired_electrons": {"0": 0, "-1": 1, "-2": 2, "-3": 1, "-4": 0}, "capture_of_a_carrier": {"charge_before": -1, "captures": "electron", "zero_phonon_line_eV": 0.91, "relaxation_energy_eV": 0.11, "mean_phonon_energy_meV": null, "huang_rhys_factor": null, "classical_barrier_to_nonradiative_capture_eV": null, "emission_peak_if_radiative_eV": 0.8, "emission_width_at_300_K_eV": 0.18}}, "ground_state": {"method": "r²SCAN", "program": "our DFT code", "energy_above_hull_meV_per_atom": 0, "magnetic_order": "none"}, "notes_on_the_results": {"notes": ["Charges from +2 to −4 were calculated, in a supercell of 72 atoms whose images lie 9.8 Å apart. There, at one mean-value k-point, away from Γ, VASP relaxed 34 defect structures with PBEsol, and then, with r²SCAN, the best at each charge that the defect held. A relaxation stops, often at its first step in the second functional, once it is predicted to gain under 4 meV more in the first or 8 meV in the second, and that gain is counted. One that runs out of steps may have up to 50 meV left. The size correction (after Kumagai and Oba) uses a static permittivity of 38 to 40 by axis. Each of two sites of Si had its own search through the charges. The numbers here are for the site Si2, on which the defect costs least in r²SCAN, to within 0.1 eV, in mid-gap.", "Aligned by the mean electrostatic potential, HSE06's valence-band top lies 0.30 eV below r²SCAN's, and its conduction-band bottom 0.38 eV above r²SCAN's, whose gap is 0.92 eV with the supercell's settings. Unless it is said below, a deep level stays put while those edges move, so its depth changes by that edge's shift.", "With r²SCAN, VASP also relaxed the states that are stable or nearly so in a larger supercell, of 144 atoms whose images lie 12.5 Å apart, and corrected them likewise. That changed their energies by +0.01 eV at 0, +0.01 eV at −1, +0.02 eV at −2, −0.02 eV at −3 and −0.07 eV at −4. The results include those changes, while the structures, the relaxation that follows a capture and any other state's energy are the first cell's. Counting from the valence-band top, the first cell alone gave (0/−1) at 0.27 eV; (−1/−2) at 0.68 eV; (−2/−3) at 0.95 eV; (−3/−4) at 0.97 eV. Not all of that is settled.", "It isn't clear whether one of its orbitals shifts with a band edge from r²SCAN to HSE06, which leaves its donor level and its acceptor level unsettled.", "At a charge of 0, its 4 nearest Fe (at first 2.31 to 2.41 Å away) move by under 0.05 Å on average, and its 5 nearest Si (at first 2.47 to 2.56 Å away) move by under 0.05 Å on average. At a charge of −1, with one unpaired electron and 66% of the atoms' spin on two Fe, its 4 nearest Fe (at first 2.31 to 2.41 Å away) move by under 0.05 Å on average, and its 5 nearest Si (at first 2.47 to 2.56 Å away) move by under 0.05 Å on average. At a charge of −2, with two unpaired electrons and 57% of the atoms' spin on two Fe, its 4 nearest Fe (at first 2.31 to 2.41 Å away) move about 0.05 Å outwards, and its 5 nearest Si (at first 2.47 to 2.56 Å away) move about 0.05 Å inwards. At a charge of −3, with one unpaired electron and 61% of the atoms' spin on three Fe, its 4 nearest Fe (at first 2.31 to 2.41 Å away) move about 0.1 Å outwards, and its 5 nearest Si (at first 2.47 to 2.56 Å away) move about 0.15 Å inwards. At a charge of −4, its 4 nearest Fe (at first 2.31 to 2.41 Å away) move about 0.1 Å outwards, and its 5 nearest Si (at first 2.47 to 2.56 Å away) move about 0.2 Å inwards.", "At a charge of −1 the defect can capture an electron from the conduction-band bottom, which frees 0.91 eV. The atoms then move, by 0.8 amu^½ Å in mass-weighted distance, and give 0.11 eV to phonons, so the emission peaks at 0.80 eV. Of that relaxation, 0.04 eV is the correction for the cell's size, mostly for the ions' polarisation beyond it. The motion and its forces are only those within the cell. They relax too little within the cell for the phonons' energy to be told from noise, but by a classical estimate the band is 0.18 eV wide at half its height at 300 K. As it came, that energy is 39 meV, for a Huang–Rhys factor of 2.8, which is only for information. The two states' parabolas cross 1.4 eV up, which is the classical barrier to capture without light. Any error in HSE06's gap passes into these energies. With so little relaxation the barrier can't be told from noise either. In our tests in GaN, this method's emission peaks were 0.15 to 0.9 eV too low.", "The levels on the other site are only for information, and are from r²SCAN's energies in the first supercell, counted from HSE06's valence-band top. On Si1 it costs 0.05 eV less in mid-gap, and has (0/−1) at 0.32 eV; (−1/−2) at 0.65 eV; (−2/−3) at 0.68 eV; (−3/−4) at 0.94 eV, though not all of that is settled.", "A separate search, for the crystal's doping limits, found this defect lower in the first supercell, with a formation energy at the valence-band top of 4.49 eV at a charge of −3 and 5.43 eV at −4, though perhaps on another site. So a stable charge or a level may be missing or wrong here.", "These numbers aren't settled, and are only for information. Counted from the valence-band top, the runs put the level (0/−1) at 0.27 eV.", "With the Fermi level less than 0.20 eV below the conduction-band bottom its energy is below zero, so it would form until it had pushed the Fermi level back.", "The size correction reaches 1.6 eV in the first supercell, so the energy at a charge of −4 is less sure. The charges −2 and −3 are stable by 0.11 eV at most, which is within this method's error, so they may not all be stable. Each charge's spin was chosen at a k-point that splits degenerate levels, and in PBEsol unless another came close there, so a higher one may be the true one. An element's sites are numbered in the order in which the structure lists them. HSE06 may make the gap of a non-magnetic compound of Fe far too wide, as it does pyrite's by over 1 eV, so levels may lie nearer one edge or both than is given. The edges' error also passes into the formation energies of charged states, and of those with a shallow or localised carrier."]}, "run_times": {"this_property": ["Our DFT code, r²SCAN single point (24 atoms, 36 k-points): 13 s on 4 vCPUs (AMD EPYC).", "Our DFT code, HSE06 single point with band energies (24 atoms, 64 k-points, bands at 4 k-points): 3.9 min on 16 vCPUs (AMD EPYC).", "Our DFT code, r²SCAN single point with band energies (24 atoms, 64 k-points, bands at 4 k-points): 18 s on 4 vCPUs (AMD EPYC).", "Our DFT code, r²SCAN DFPT Γ-point phonons, permittivity and Born charges with their ground state (24 atoms, 72 k-points, further k-points of its own for the field's response): 91 s on 16 vCPUs (AMD EPYC).", "pydefect, finite-size charge corrections, 47 runs: 1 to 3 s each on 4 vCPUs, summing to 92 s.", "Its runs, timed or not, include those on the perfect crystal, and any on an element, but not those behind its hull of competing phases."]}}